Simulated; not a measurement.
{"formula": "KLiUS3", "space_group": "Cmcm", "property": "electric field gradients and quadrupole couplings", "method": {"name": "r²SCAN", "program": "dft", "known_error": "In our tests on 74 crystals, none a known magnet or with a U, 83 quadrupole couplings lay typically 10% from the measured ones, but small ones can be far off, and in four salts with nearly degenerate d orbitals Fe's Mössbauer splittings were mostly 1.6 to 3 times too large."}, "notes": ["The gradients are for atoms at rest. Vzz is the tensor's principal value of largest size. A coupling is the size of eQVzz/h, for the isotope's tabulated quadrupole moment Q (Stone, IAEA, INDC(NDS)-0833, 2021). A site's number counts its element's sites in the structure's order.", "Spin–orbit coupling is left out, which can move the gradients at and beside U. In our tests it moved some heavy elements' by next to nothing, and Bi's in Bi₂Se₃ by over half.", "The gradients are those of the magnetic state, whose order, uneven filling of the orbitals or slight distortion can give a site a gradient or an asymmetry that the structure's symmetry forbids. Where it makes a site's atoms differ, the largest is given. An NQR line leaves out the hyperfine field of that order, which would split it.", "The remaining notes are on the crystal's structure and ground state.", "A partly filled 5f shell has several states in r²SCAN, and a calculation can end in one that is up to 0.1 eV per atom above the lowest, with another gap and another ranking of the magnetic orders.", "The ground state's moments on uranium are the spins alone, without the orbital moments that spin–orbit coupling brings. The real moments on uranium, and their order, may be quite different, or they may vanish.", "r²SCAN puts the filled 5f levels of uranium too high and the empty ones too low, so the real gap may be much wider than r²SCAN's.", "With spin–orbit coupling a gap in r²SCAN is usually too narrow, so it needn't be nearer the real one than the gap without.", "r²SCAN can choose the wrong magnetic order, or give one to a crystal that really has none."], "caution": "Some of these results are doubtful; see the notes after them.", "structure": {"cell": {"a": 4.12, "b": 13.668, "c": 10.552}, "sites": [["K", "4c", 0, 0.2603, 0.25], ["Li", "4c", 0, 0.5353, 0.25], ["U", "4a", 0, 0, 0], ["S", "4c", 0, 0.9435, 0.25], ["S", "8f", 0, 0.3771, 0.5553]], "relaxed_in": "r²SCAN", "starting_structure": "a calculated one from the Open Quantum Materials Database"}, "values": {"sites": {"K": {"Vzz_1e21_V_per_m2": 0.33, "asymmetry": 0.92, "isotope": "39K", "quadrupole_coupling_size_MHz": 0.475, "highest_NQR_line_MHz": 0.269}, "Li": {"Vzz_1e21_V_per_m2": 0.047, "asymmetry": 0.99, "isotope": "7Li", "quadrupole_coupling_size_MHz": 0.046, "highest_NQR_line_MHz": 0.026}, "U": {"Vzz_1e21_V_per_m2": null}, "S1": {"Vzz_1e21_V_per_m2": -0.187, "asymmetry": 0.23, "isotope": "33S", "quadrupole_coupling_size_MHz": 0.314, "highest_NQR_line_MHz": 0.158}, "S2": {"Vzz_1e21_V_per_m2": 0.7, "asymmetry": 0.87, "isotope": "33S", "quadrupole_coupling_size_MHz": 1.18, "highest_NQR_line_MHz": 0.658}}}, "ground_state": {"method": "r²SCAN", "program": "dft", "energy_above_hull_meV_per_atom": 0, "magnetic_order": "antiferromagnetic"}, "notes_on_the_results": {"notes": ["In 10²¹ V/m², Vzz comes out as −14.3 (asymmetry 0.87) at U. That isn't given as a value, since the f shell may be partly filled, and this calculation can't be relied on for which of its orbitals are filled.", "Where the asymmetry is near 1, Vzz's sign and axis say little.", "The remaining notes are on the crystal's structure and ground state.", "In its magnetic order, a distortion shifts atoms by up to 0.01 Å, which is averaged out in the structure that is given."]}, "run_times": {"this_property": ["r²SCAN single point with electric field gradients (24 atoms, 72 k-points, spin-polarised): 3.3 min on 16 vCPUs (AMD EPYC)."]}}